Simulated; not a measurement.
{"formula": "CaMnGeO4", "space_group": "Pnma", "property": "lattice thermal conductivity", "of": {"temperature_K": 300}, "method": {"name": "the phonons' Boltzmann equation with three-phonon, four-phonon and isotope scattering but none by spins, and wave-like tunnelling between branches, on forces from r²SCAN+U", "program": "The DFT code, phono3py 4.13 and FourPhonon 1.3, with our own scripts for the force constants", "known_error": "In our test of r²SCAN near 300 K on 44 crystals that are bonded in three dimensions, it lay typically 13% above single crystals' measured values and 50% above polycrystals', and one in ten was off by a factor of 2. None of those was a metal or a magnet, or held hydrogen."}, "notes": ["The crystal is taken as perfectly ordered, and any mixing of its elements on one kind of site, as in a solid solution, would usually lower the conductivity, and greatly if their masses differ widely.", "The conductivity is a mean over directions, for the perfect lattice as it is at 0 K, whether or not that survives to this temperature.", "The force constants were fitted to the forces in 50 randomly displaced supercells, with Born charges found by perturbation theory with PBEsol+U, on the crystal as relaxed in that, with a U of 3.9 eV on Mn.", "The forces are those of the antiferromagnetic state that was calculated, at 0 K. Heat that the spins carry is left out, and so is their scattering of phonons. That scattering would lower the lattice's part, above all where the spins are disordered. In our test at 300 K, MnF₂, MnO and MnTe, and NiO and Fe₂O₃ with a U, came out at 0.7 to 1.4 times their measured conductivities, but Cr₂O₃ at 3.4 times.", "The strongest bonds set the cubic forces' share, which says little of a loosely held atom.", "The carriers' medians are weighted by the heat that each mode carries, and that of the free path needn't be the product of the other two. These medians follow whichever modes still carry the heat, so more scattering can raise them.", "Branches are counted from the lowest at each wavevector.", "The phonons' mesh has 189 wavevectors, and a listed mode's share of the heat is that of all its equivalent wavevectors together. The modes nearest Γ also stand for the longer waves that the mesh misses, so their shares, and those of the lowest frequencies, depend on the mesh.", "Tunnelling between branches is in the conductivity, and is left out of the shares of the heat and of the medians.", "An element's sites are numbered in the order in which the structure lists them.", "The heat capacity and the diffusivity too are the vibrations' alone.", "Wavevectors q are in the reciprocal axes of the conventional cell.", "The remaining notes are on the crystal's structure and ground state.", "In our tests on oxides of divalent Mn or Ni, the gap in r²SCAN with a U was mostly too narrow, by up to 1.8 eV.", "r²SCAN+U can choose the wrong magnetic order, or give one to a crystal that really has none."], "caution": "The crystal's structure or ground state is in some doubt; see the notes after the results.", "structure": {"cell": {"a": 11.311, "b": 6.534, "c": 5.103}, "sites": [["Ca", "4c", 0.2238, 0.25, 0.4885], ["Mn", "4a", 0, 0, 0], ["Ge", "4c", 0.4131, 0.25, 0.9248], ["O", "4c", 0.053, 0.25, 0.7372], ["O", "4c", 0.4148, 0.25, 0.2662], ["O", "8d", 0.1545, 0.5368, 0.2729]], "relaxed_in": "r²SCAN+U (U = 1.7 eV on Mn)", "starting_structure": "a calculated one from the Materials Project"}, "values": {"conductivity_W_per_m_K": 5.3, "conductivity_by_axis_W_per_m_K": {"a": 3.9, "b": 5.8, "c": 6.3}, "isotopically_pure_conductivity_W_per_m_K": 5.4, "conductivity_in_100_nm_grains_W_per_m_K": 3.4, "conductivity_by_axis_within_one_100_nm_grain_W_per_m_K": {"a": 2.5, "b": 3.8, "c": 4.1}, "frequency_below_which_heat_is_carried_in_100_nm_grains_cm-1": {"50%": 74, "90%": 185}, "percent_of_heat_by_the_lowest_three_branches_in_100_nm_grains": 57, "lattice_thermal_diffusivity_mm2_per_s": 2.2, "isochoric_heat_capacity_MJ_per_m3_K": 2.39, "heat_carriers": {"median_free_path_nm": 45, "median_speed_km_per_s": 3.1, "median_lifetime_ps": 12, "percent_of_heat_capacity_that_carries_half_the_heat": 0.58}, "frequency_below_which_heat_is_carried_cm-1": {"50%": 55, "90%": 143}, "percent_of_heat_by_frequency_cm-1": {"0 to 25": 5, "25 to 50": 32, "50 to 75": 30, "75 to 100": 14, "100 to 125": 7, "125 to 150": 3, "150 to 175": 2, "175 to 200": 1, "200 to 225": 1, "over 225": 4}, "percent_of_heat_by_branch": {"1": 22, "2": 29, "3": 18, "4": 8, "5": 5, "6": 2, "7 to 84": 16}, "modes_that_carry_the_most_heat": [{"branch": 3, "at": "q = (0, 0, 1/9)", "equivalent_wavevectors": 2, "frequency_cm-1": 51, "speed_km_per_s": 7.0, "lifetime_ps": 37, "percent_of_heat": 6.6}, {"branch": 2, "at": "q = (0, 1/7, 1/9)", "equivalent_wavevectors": 4, "frequency_cm-1": 35, "speed_km_per_s": 3.4, "lifetime_ps": 68, "percent_of_heat": 5.2}, {"branch": 3, "at": "q = (0, 1/7, 0)", "equivalent_wavevectors": 2, "frequency_cm-1": 45, "speed_km_per_s": 6.0, "lifetime_ps": 36, "percent_of_heat": 4.7}, {"branch": 2, "at": "q = (1/3, 0, 1/9)", "equivalent_wavevectors": 4, "frequency_cm-1": 41, "speed_km_per_s": 3.2, "lifetime_ps": 44, "percent_of_heat": 3.9}, {"branch": 2, "at": "q = (1/3, 1/7, 1/9)", "equivalent_wavevectors": 8, "frequency_cm-1": 48, "speed_km_per_s": 3.1, "lifetime_ps": 26, "percent_of_heat": 3.5}, {"branch": 1, "at": "q = (0, 1/7, 0)", "equivalent_wavevectors": 2, "frequency_cm-1": 23, "speed_km_per_s": 3.2, "lifetime_ps": 81, "percent_of_heat": 3.0}, {"branch": 4, "at": "q = (1/3, 0, 0)", "equivalent_wavevectors": 2, "frequency_cm-1": 55, "speed_km_per_s": 5.0, "lifetime_ps": 18, "percent_of_heat": 2.5}, {"branch": 1, "at": "q = (1/3, 1/7, 0)", "equivalent_wavevectors": 4, "frequency_cm-1": 37, "speed_km_per_s": 2.9, "lifetime_ps": 34, "percent_of_heat": 2.4}], "heat_capacity_weighted_anharmonic_linewidth_percent_of_frequency": 2.5, "cubic_forces_at_classical_thermal_displacements_percent_of_harmonic": 16, "four_phonon_percent_of_heat_carrying_phonons_scattering": 5, "tunnelling_percent_of_conductivity": 8}, "ground_state": {"method": "r²SCAN+U", "program": "dft", "energy_above_hull_meV_per_atom": 0, "magnetic_order": "antiferromagnetic"}, "notes_on_the_results": {"notes": ["The conductivity would be 5% higher without four-phonon scattering, and unchanged in the relaxation-time approximation.", "Our own correction for the longest sound waves, which phono3py's mesh samples poorly, gives 17% of the conductivity.", "The grains' walls are taken to scatter every phonon. The conductivity in grains includes 0.43 W/(m K) of tunnelling, which was calculated again with the walls' scattering added to the modes' widths. The values by axis within one grain include tunnelling.", "Tunnelling isn't calculated again for the mean values without four-phonon scattering and with one isotope of each element, but is held at 0.43 W/(m K).", "By the fitted force constants, the lowest optical mode at Γ is 64 cm⁻¹, moving the atoms mostly along b, with 48% of its kinetic energy on Mn, 25% on Ge and 22% on O; and the lowest mode of the waves that double the cell, at q = (1/2, 0, 0), is 44 cm⁻¹, moving the atoms mostly along b, with 31% of its kinetic energy on Ge, 29% on Mn, 27% on O (12% on O3) and 14% on Ca. A mode can be low because its atoms are heavy, so these shares needn't show which atom is held most loosely.", "A separate calculation of its harmonic spectrum, by frozen waves, found no imaginary mode at its own wavevectors.", "The remaining notes are on the crystal's structure and ground state.", "In rougher runs, whose k-points may differ, another magnetic order lies only 1.8 meV per Mn above the one that is given, and has a gap in r²SCAN+U that is about 0.3 eV narrower."]}, "run_times": {"this_property": ["Drawing of randomly displaced supercells: 2 s on 4 vCPUs (AMD EPYC).", "r²SCAN+U single point, 54 runs (spin-polarised): from 13 s (84 atoms, 2 k-points) to 78 s (140 atoms, 6 k-points) on 16 vCPUs (AMD EPYC), summing to 27 min.", "PBEsol+U single point (28 atoms, 24 k-points, spin-polarised): 29 s on 4 vCPUs (AMD EPYC).", "PBEsol+U single point (28 atoms, 108 k-points, spin-polarised): 23 s on 16 vCPUs (AMD EPYC).", "PBEsol+U relaxation (28 atoms, 24 k-points, spin-polarised, 5 steps): 17 s on 16 vCPUs (AMD EPYC).", "PBEsol+U single point with band energies, 3 runs (28 atoms, 108 k-points, spin-polarised): from 25 s (bands at 20 k-points) to 33 s (bands at 76 k-points) on 16 vCPUs (AMD EPYC), summing to 88 s.", "PBEsol+U DFPT permittivity and Born charges with their ground state (28 atoms, 40 k-points, further k-points of its own for the field's response, spin-polarised): 1.7 min on 16 vCPUs (AMD EPYC).", "phono3py and FourPhonon, phonon Boltzmann transport with three-phonon scattering and randomly sampled four-phonon processes, after a fit of force constants to given forces (28 atoms, 189 three-phonon q-points): 5.9 min on 16 vCPUs (AMD EPYC).", "Together these used 9.9 vCPU-hours."]}}